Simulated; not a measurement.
{"step": "SiF2* → SiF* + F*", "face": "Mo(110)", "about": "Part of a network of reactions for the thermal atomic layer deposition of Mo on itself. The slab was cut from the crystal at rev-vdW-DF2's lattice (a = 3.149 Å), and is 6.7 Å thick, with its lowest 50% of atoms held. In rev-vdW-DF2's tests of this slab with Cl, CO and an adatom, a finer k-mesh than the energies' moved an energy of adsorption by up to 0.03 eV (1.5%), a wider cell (where the site was the same) by 0.02 eV (0.8%), and more held layers by 0.02 eV (0.9%), where the percentages are of those energies' mean size. ", "method": "Plane-wave PAW DFT in our DFT code. rev-vdW-DF2 made the structures and vibrations, from starts that learned potentials proposed, and r²SCAN+rVV10, optB88-vdW and RPBE are single points on those structures. optB88-vdW is close kin to rev-vdW-DF2, so their agreement shows little, and RPBE has no dispersion, so it binds large fragments too weakly. A star marks what is adsorbed. Each fragment is alone in its cell on a clean face, where a film that grows is crowded and rough. Energies are electronic, with no zero-point energy unless they say so. The slab is Mo64, with its lowest 32 atoms held, in a cell of 1.12 nm² by 22.5 Å, with a dipole correction. Its k-mesh is 2×2 shifted for structures and 3×3 for energies, which are extrapolated from a Gaussian smearing of 0.2 eV. Each energy had a search for lower electronic states. rev-vdW-DF2's also tested for a magnet, and the other methods have spin only where it found one. Wavenumbers are with the slab held still, so by the reduced mass the stretch of a bond to one of its atoms is too low, by up to about half where that atom is much the lighter. Reactants and products are each at their lowest found, and apart, from runs that aren't among those timed here. Free molecules and solids were relaxed in rev-vdW-DF2 too, in cells and meshes of their own, and each method has one cutoff for them and the slab. Atoms count as bonded within 1.22 times the sum of their covalent radii plus 0.1 Å, and hollows of different stacking aren't told apart.", "search": "The learned potential PET-MAD began 18 scans and 40 guesses with the bonds half made, and refined the lowest, which it also tried at 24 other places. DFT tried 3 of the lowest paths, and a lower one may exist. Moves between sites and conformers are taken to be faster than the step. One calculator jumped between all these structures, which is the likely cause of any warning on its trajectory's energy.", "known_errors": ["Against 15 barriers of small molecules on Ru, Rh, Ir and NiAl, derived from measurements (three are those of functionals that match molecular beams, one of them RPBE), the mean absolute error was 0.41 eV (46% of the mean size) in rev-vdW-DF2, 0.50 (55%) in r²SCAN+rVV10, 0.35 (39%) in optB88-vdW and 0.16 (18%) in RPBE. On average rev-vdW-DF2 put the 7 from the gas 0.56 eV (77%) too low, the 5 splittings on the surface 0.29 eV (31%) too low and the 3 recombinations 0.28 eV (22%) too high. In rev-vdW-DF2, 29 differences between them of over 0.2 eV (0.87 on average) were 58% off, and 86% had the right sign. So rev-vdW-DF2 missed our pass mark (0.2 eV and 25%, with differences under 50% off and 85% right in sign). RPBE met it. Trends between faces are barely tested. No measured case had a halogen, a precursor or a large ligand, or was on Mo or a silicide.", "A random 162 steps were searched again on PET-MAD alone, about three times as hard and from another seed. In rev-vdW-DF2 its top was over 0.1 eV lower (about 14% of a typical barrier) in 24, and that much higher in 11. Only 10 of the lower ones were converged saddles that lead to the products, and those were at most 0.5 eV lower.", "As a test of the program alone, VASP made r²SCAN+rVV10 single points on the same structures for 1099 steps of smaller fragments without spin. Its barriers differed from our DFT code's by a mean 0.004 eV (0.6% of their mean size), and by at most 0.03."], "outcome": "The top is a saddle that was converged on DFT's forces, with a negative curvature along its mode. DFT relaxations from its two sides gave the structures before and after it. Those could stop at 0.05 eV/Å, so either may be a shelf and no true minimum.", "top_above_the_reactants_eV": {"rev-vdW-DF2": 0.3, "r²SCAN+rVV10": 0.34, "optB88-vdW": 0.32, "RPBE": 0.3, "range": "0.04 eV, 13% of their mean size (0.04 eV without RPBE)"}, "top_above_the_free_molecule_eV": {"rev-vdW-DF2": -2.1, "r²SCAN+rVV10": -2.55, "optB88-vdW": -2.04, "RPBE": -1.62, "range": "0.93 eV, 45% of their mean size (0.51 eV without RPBE)", "signs": "agree"}, "reaction_energy_eV": {"rev-vdW-DF2": -0.46, "r²SCAN+rVV10": -0.56, "optB88-vdW": -0.45, "RPBE": -0.38, "range": "0.18 eV, 39% of their mean size (0.11 eV without RPBE)", "signs": "agree"}, "rates": {"about": "By transition-state theory, at kT/h over the highest in free energy of the top and the two sides, with no tunnelling, diffusion or count of equivalent paths. Where two fragments meet, a constant is per site, and is to be multiplied by both coverages. The adsorbate's atoms vibrate harmonically on a rigid slab, with imaginary modes and those under 50 cm⁻¹ raised to that, which understates the entropy of what is loosely bound.", "°C": [200, 300, 400], "forward": {"rev-vdW-DF2_zero_point_change_to_the_top_eV": -0.02, "rev-vdW-DF2_prefactor_over_the_top_at_300_°C_per_s": "2.1e+12", "log10_rate_constant_per_s": {"rev-vdW-DF2": [9.3, 9.9, 10.3], "r²SCAN+rVV10": [8.8, 9.5, 9.9], "optB88-vdW": [9.2, 9.7, 10.1], "RPBE": [9.3, 9.9, 10.2], "range": [0.5, 0.4, 0.4], "range_without_RPBE": [0.5, 0.4, 0.4]}}, "backward": {"rev-vdW-DF2_zero_point_change_to_the_top_eV": -0.01, "rev-vdW-DF2_prefactor_over_the_top_at_300_°C_per_s": "4.3e+12", "log10_rate_constant_per_s": {"rev-vdW-DF2": [4.7, 6.1, 7.1], "r²SCAN+rVV10": [3.1, 4.8, 6.0], "optB88-vdW": [4.5, 6.0, 7.0], "RPBE": [5.4, 6.7, 7.6], "range": [2.3, 1.9, 1.6], "range_without_RPBE": [1.6, 1.3, 1.1]}}, "from_the_gas": {"about": "Of an ideal gas that is trapped at every collision, and then either leaves or takes this step, on 15 sites a nm².", "collisions_per_site_and_s_at_10_Pa": [9900.0, 9000.0, 8300.0], "log10_chance_per_collision": {"rev-vdW-DF2": [0.0, 0.0, 0.0], "r²SCAN+rVV10": [0.0, 0.0, 0.0], "optB88-vdW": [0.0, 0.0, 0.0], "RPBE": [0.0, 0.0, 0.0], "range": [0.0, 0.0, 0.0], "range_without_RPBE": [0.0, 0.0, 0.0]}}}, "in_rev-vdW-DF2": {"apart": {"SiF2*": "Si to 3 Mo; F to 1 Mo", "F*": "F to 3 Mo", "SiF*": "Si to 4 Mo"}, "along_the_path": {"before": {"eV_against_the_top_on_the_structures_mesh": -0.29, "parting_F1–Si2_Å": 1.69, "bonded": "F to 1 Mo; Si to 4 Mo"}, "top": {"eV_against_the_top_on_the_structures_mesh": 0.0, "parting_F1–Si2_Å": 2.22, "bonded": "F to 1 Mo; Si to 4 Mo"}, "after": {"eV_against_the_top_on_the_structures_mesh": -0.8, "parting_F1–Si2_Å": 3.82, "bonded": "F to 3 Mo; Si to 4 Mo"}}, "at_the_top": {"bonds_to_the_slab_Å": {"F1–Mo(s)": [2.04], "Si2–Mo(s)": [2.47, 2.47, 2.74, 2.88]}, "own_bonds_Å": {"F1–Si2": 2.22, "Si2–F3": 1.6}, "bader_charge_e": -0.72, "bader_charges_e": {"F1": -0.72, "Si2": 0.85, "F3": -0.85}, "work_function_eV": {"clean": 4.84, "with_it": 5.34}, "d_band_centre_of_the_bonded_atoms_when_clean_eV": -0.21, "largest_move_of_a_slab_atom_Å": 0.18, "wavenumbers_cm-1": "208i 99 99 118 192 214 263 436 865", "structure_Å": "F1 0.00 0.00 2.22; Si2 1.79 -1.26 1.84; F3 1.96 -1.37 3.43; Mo(s) 0.01 0.00 0.18; Mo(s) 2.79 0.04 -0.01; Mo(s) 3.65 -2.57 0.07; Mo(s) 0.90 -2.63 -0.01"}}, "notes": ["No barrier was sought between the gas and its adsorbed state."], "run_times": ["a search for a fragment's poses with the learned potential PET-MAD (67 atoms): 122 s on 16 vCPUs (AMD EPYC).", "a search for a step's saddles with the learned potential PET-MAD (67 atoms): 272 s on 16 vCPUs (AMD EPYC).", "rev-vdW-DF2 search for a saddle and its ends in our DFT code, with the learned potential PET-MAD choosing the steps (67 atoms): 529 s on 16 vCPUs (AMD EPYC).", "rev-vdW-DF2 relaxation of a slab in our DFT code (64 atoms): 29 s on 16 vCPUs (AMD EPYC).", "rev-vdW-DF2 single point on a slab in our DFT code, with a search for lower electronic states, 3 runs (64 to 67 atoms): 19 to 250 s each on 16 vCPUs (AMD EPYC).", "r²SCAN+rVV10 single point on a slab in our DFT code, with a search for lower electronic states, 2 runs (64 to 67 atoms): 117 to 123 s each on 16 vCPUs (AMD EPYC).", "optB88-vdW single point on a slab in our DFT code, with a search for lower electronic states, 2 runs (64 to 67 atoms): 37 to 49 s each on 16 vCPUs (AMD EPYC).", "RPBE single point on a slab in our DFT code, with a search for lower electronic states, 2 runs (64 to 67 atoms): 32 to 36 s each on 16 vCPUs (AMD EPYC).", "rev-vdW-DF2 force constants of an adsorbate by finite differences in our DFT code (67 atoms): 191 s on 16 vCPUs (AMD EPYC)."]}